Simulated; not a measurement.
{"formula": "NaZn2(SO3)2(OH)·H2O", "space_group": "P-1", "property": "orbital make-up of the electronic states", "method": {"name": "r²SCAN+rVV10, with Löwdin's projections of the states", "program": "our DFT code", "known_error": "In our tests on 61 crystals, our DFT code and VASP agreed within 0.05 eV on a centre and 1 point on a share nine times in ten, but another choice of orbitals often changes a share by 10 to 60% of itself, and typically moves a centre by 0.1 eV, or by 0.3 for an early metal's d and 0.7 for a metal's p."}, "notes": ["Our DFT code projects the states on free atoms' orbitals, made orthogonal by Löwdin's method, and our own script averages over energy, so counts and shares are approximate.", "A shell's centre is the mean energy of the middle 80% of its filled states, over all its element's atoms, and its marks are the means around their 10% and 90% points. Its count includes its share of the bonds, so a formally empty shell has one too.", "What a shell has below the lowest energy that is counted, as in the 2s bands of N, O and F, is left out, so its count can be short.", "In our tests against measurement (in arXiv:1505.05245 and arXiv:2007.11150), r²SCAN put the d states of Zn and Cd 1.6 to 3.2 eV too high.", "Energies are from the valence-band top, and states are counted down to −12 eV, or −17 for Zn 3d. A shell may have gaps between its marks, so its centre is a mean and needn't be a level. Weight in a distant band can pull a mark far out, and the centre too.", "The shares of the highest filled and the lowest empty state are means over any states that are degenerate with them. Those within 0.3 eV can differ, since a flatter band nearby can outweigh that state.", "The remaining notes are on the crystal's structure and ground state.", "The gap in r²SCAN+rVV10 is typically 20 to 30% too narrow, by our tests."], "caution": "Some of these results are doubtful; see the notes after them.", "values": {"filled_shells": {"Zn 3d": {"electrons_per_atom": 10.0, "centre_eV": -4.42, "lower_mark_eV": -5.8, "upper_mark_eV": -2.6}, "H 1s": {"electrons_per_atom": 0.3, "centre_eV": -7.52, "lower_mark_eV": -8.7, "upper_mark_eV": -4.5}, "S 3p": {"electrons_per_atom": 2.1, "centre_eV": -5.31, "lower_mark_eV": -7.6, "upper_mark_eV": -0.5}, "O 2p": {"electrons_per_atom": 5.0, "centre_eV": -3.88, "lower_mark_eV": -7.8, "upper_mark_eV": -1.0}}, "shares_within_0.3_eV_of_the_valence_band_top_percent": {"O 2p": 58, "S 3p": 20, "Zn 3d": 4, "the rest": 18}, "shares_within_0.3_eV_of_the_conduction_band_bottom_percent": {"S 3p": 30, "O 2p": 15, "H 1s": 6, "the rest": 48}, "shares_of_the_highest_filled_state_percent": {"O 2p": 58, "S 3p": 21, "Zn 3d": 3, "the rest": 18}, "shares_of_the_lowest_empty_state_percent": {"S 3p": 34, "O 2p": 15, "H 1s": 6, "the rest": 46}}, "structure": {"cell": {"a": 6.27, "b": 7.7, "c": 8.806, "alpha": 101.13, "beta": 109.45, "gamma": 111.83}, "sites": [["Na", "2i", 0.0752, 0.1803, 0.4154], ["Zn", "1a", 0, 0, 0], ["Zn", "1d", 0.5, 0, 0], ["Zn", "2i", 0.3171, 0.8287, 0.3053], ["H", "2i", 0.0476, 0.5517, 0.7649], ["H", "2i", 0.1147, 0.7159, 0.9928], ["H", "2i", 0.203, 0.4495, 0.2299], ["S", "2i", 0.2545, 0.2596, 0.8029], ["S", "2i", 0.432, 0.6923, 0.647], ["O", "2i", 0.0152, 0.8326, 0.3481], ["O", "2i", 0.0902, 0.5116, 0.203], ["O", "2i", 0.2137, 0.8565, 0.0695], ["O", "2i", 0.2304, 0.0819, 0.8696], ["O", "2i", 0.2923, 0.2587, 0.2364], ["O", "2i", 0.3148, 0.7393, 0.7667], ["O", "2i", 0.4148, 0.2602, 0.7065], ["O", "2i", 0.4709, 0.8584, 0.5692]], "relaxed_in": "r²SCAN+rVV10", "starting_structure": "a calculated one from the Materials Project"}, "ground_state": {"method": "r²SCAN+rVV10", "program": "our DFT code", "energy_above_hull_meV_per_atom": 88, "magnetic_order": "none"}, "notes_on_the_results": {"notes": ["The rest of the states lies in shells that aren't named, such as most elements' outer s, or in no orbital, as between the atoms. At the conduction-band bottom it is so large that the named shells are a poor description. Most metals' empty p shells aren't projected on, so their neighbours' counts and shares take in part of that weight."]}, "run_times": {"this_property": ["Our DFT code, r²SCAN+rVV10 single point with density of states (32 atoms, 80 k-points, 630-point k-mesh for the density of states): 82 s on 16 vCPUs (AMD EPYC)."]}}